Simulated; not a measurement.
{"formula": "Cs2W3O9(TeO3)", "space_group": "P6_3", "property": "the elastic constants, and the bulk, shear and Young's moduli", "method": {"name": "small strains, starting from the crystal as relaxed in PBE", "program": "our DFT code", "run_in": "PBE", "as_run": ["Our DFT code strained the relaxed crystal, in PBE."], "by_quantity": ["bulk modulus: PBE, Hill's mean"], "in_general": "The cell is strained slightly along each independent direction, its atoms are relaxed, and the elastic constants are read from the stresses, in the ground state's own method and magnetic order. The moduli are Hill's means for a dense polycrystal at 0 K. They say how a perfect crystal gives at first, and nothing of when it yields or breaks. Our DFT code, VASP or ABINIT gives the forces and stresses, and our own scripts fit the constants to them. Outside our DFT code they also relax the atoms, and they correct VASP's stress for its cutoff."}, "notes": ["Our DFT code strained the relaxed crystal, in PBE."], "caution": "Some of these results are doubtful; see the notes after them.", "structure": {"cell": {"a": 7.409, "c": 12.92}, "sites": [["Cs", "2b", "1/3", "2/3", 0], ["Cs", "2b", "1/3", "2/3", 0.3684], ["W", "6c", 0.1466, 0.3376, 0.6715], ["Te", "2a", 0, 0, 0.441], ["O", "6c", 0.0904, 0.5481, 0.6371], ["O", "6c", 0.1212, 0.2466, 0.1779], ["O", "6c", 0.1284, 0.8643, 0.5094], ["O", "6c", 0.1908, 0.3824, 0.8051]], "relaxed_in": "PBE", "starting_structure": "a measured one from the Crystallography Open Database"}, "values": {"bulk_modulus_in_GPa": 45, "shear_modulus_in_GPa": 22, "Young's_modulus_in_GPa": 58}, "notes_on_the_results": {"notes": ["Elastic constants in GPa (atoms relaxed under strains of about 1%, x along a and y in the plane of a and b): C₁₁ = 133, C₁₂ = 55.0, C₁₃ = 22.6, C₃₃ = 36.8, C₄₄ = 12.3.", "A polycrystal, by Hill's mean: bulk modulus 45.2 GPa, shear modulus 22.3 GPa, Young's modulus 57.5 GPa, Poisson's ratio 0.29. The crystal is so anisotropic that the mean is only a rough guide, since Reuss's and Voigt's bounds put the bulk modulus between 34.5 and 55.9 GPa and the shear modulus between 18.5 and 26.2 GPa."]}, "run_times": {"this_calculation": ["Our DFT code, PBE relaxation in a fixed cell for the elastic constants, 5 runs (36 atoms, 48 k-points): from 22 s (6 steps) to 95 s (8 steps) on 16 vCPUs, summing to 5.0 min."]}}